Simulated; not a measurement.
{"formula": "Li2Ba2CeO5", "space_group": "C2/m", "property": "refractive index and optical absorption", "method": {"name": "r²SCAN by independent particles, moved to HSE06's gap, without excitons, local fields, phonons or spin–orbit coupling", "program": "dft", "known_error": "In our tests on 54 crystals with direct gaps over 1.2 eV, it missed the refractive index measured below the gap by 3% on average, while Abbe numbers were about a quarter too high, and absorption near the edge was often only half the measured."}, "notes": ["r²SCAN misplaces the f levels of Ce, so the transitions from or to them are unreliable.", "The onsets share the error of HSE06's gap. In our three tests on gaps that end in an empty f level, HSE06 without spin–orbit coupling lay 0 to 1.1 eV above the measured optical gap.", "The remaining notes are on the crystal's structure and ground state.", "The gap in r²SCAN is typically 20 to 30% too narrow, by our tests."], "caution": "Some of these results are doubtful; see the notes after them.", "structure": {"cell": {"a": 11.68, "b": 3.605, "c": 8.012, "beta": 116.83}, "sites": [["Li", "4i", 0.4412, 0, 0.6779], ["Ba", "4i", 0.1744, 0, 0.7003], ["Ce", "2a", 0, 0, 0], ["O", "2d", 0, 0.5, 0.5], ["O", "4i", 0.1368, 0, 0.2962], ["O", "4i", 0.403, 0, 0.0675]], "relaxed_in": "r²SCAN", "starting_structure": "a calculated one, made by putting other elements into a structure from the Materials Project or the Crystallography Open Database and relaxing it with the learned potential PET-OMat"}, "values": {"refractive_index_at_long_wavelengths": 1.94, "electronic_permittivity": 3.75, "refractive_index_at_589_nm": 1.98, "refractive_index_at_589_nm_by_polarisation": {"at 22° from a": 1.9, "along b": 2.0, "at 49° from c": 2.03}, "birefringence_at_long_wavelengths": 0.122, "birefringence_at_589_nm": 0.134, "abbe_number": 31, "onset_of_direct_absorption_at_1_per_μm_eV": 4.22, "onset_above_band_gap_eV": 0.21, "onset_of_direct_absorption_at_10_per_μm_eV": 4.83, "direct_absorption_at_589_nm_per_μm": 0, "efficiency_of_an_ideal_solar_cell_0.5_μm_thick_by_direct_absorption_percent": 0.0}, "ground_state": {"method": "r²SCAN", "program": "dft", "energy_above_hull_meV_per_atom": 1, "magnetic_order": "none"}, "notes_on_the_results": {"notes": ["Every transition is moved up by 1.56 eV, which makes the least direct gap 4.09 eV, as in HSE06. The band gap in HSE06 is 4.02 eV, and without phonons nothing is absorbed between the two.", "The transition across r²SCAN's least direct gap, at Γ, is forbidden or nearly so: its Kane energy 2|p|²/m is under 0.01 eV. No transition at that point up to 3.0 eV higher has a mean Kane energy of 1 eV.", "Some polarisation reaches 1 per μm at 4.17 eV, and at 4.30 eV all of them do, a spread of 0.13 eV. The first polarisation lies nearly perpendicular to the bc plane and the last at 6° from c, 75° apart.", "Up to 11 eV, the mean ε₂, smoothed by 0.1 eV, has peaks of 3.0 at 6.6 eV and 5.5 at 10.2 eV.", "Spin–orbit coupling, which is left out, narrows the band gap by 0.06 eV, and may move the onsets by as much."]}, "run_times": {"this_property": ["HSE06 single point with band energies (10 atoms, 81 k-points, bands at 6 k-points): 46 s on 16 vCPUs (AMD EPYC).", "r²SCAN single point with independent-particle optics (10 atoms, 108 k-points, 89 bands, k·p interpolation between the k-points): 61 s on 4 vCPUs (Intel Xeon).", "r²SCAN single point with independent-particle optics (10 atoms, 108 k-points, 1 k-point for the optics, 39 empty bands): 29 s on 4 vCPUs (Intel Xeon).", "Together these used 18 vCPU-minutes."]}}